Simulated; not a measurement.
{"formula": "Pd2AuSn4", "space_group": "C2/m", "property": "Mössbauer parameters", "of": {"nucleus": "119Sn"}, "method": {"name": "r²SCAN", "program": "dft", "known_error": "In our tests its isomer shifts missed 27 measured ones by 0.12 mm/s on average, and its splittings were typically a quarter off, and too large for tin(II)."}, "notes": ["The parameters are for atoms at rest. Velocities are for the γ ray of 23.87 keV. The splitting has the sign of eQVzz, for the excited level's tabulated quadrupole moment Q of −132 mb (Stone, IAEA, INDC(NDS)-0833, 2021). A site's number counts its element's sites in the structure's order.", "The isomer shift is against CaSnO₃ or SnO₂, from the density at the nucleus by a straight line that is fitted to the measured shifts of 27 sites. How well it ranks similar crystals hasn't been tested.", "Spin–orbit coupling is left out, which can move the gradients at and beside Au and Sn. In our tests it moved some heavy elements' by next to nothing, and Bi's in Bi₂Se₃ by over half."], "values": {"sites": {"Sn1": {"isomer_shift_mm_per_s": 2.11, "quadrupole_splitting_mm_per_s": 0.83, "Vzz_1e21_V_per_m2": -9.54, "asymmetry": 0.53, "Vzz_axis": "towards a neighbouring Sn"}, "Sn2": {"isomer_shift_mm_per_s": 2.27, "quadrupole_splitting_mm_per_s": -0.88, "Vzz_1e21_V_per_m2": 9.89, "asymmetry": 0.69, "Vzz_axis": "at 84° to its shortest bond (to Pd)"}}, "mean_isomer_shift_mm_per_s": 2.19}, "structure": {"cell": {"a": 13.089, "b": 4.023, "c": 6.699, "beta": 118.55}, "sites": [["Pd", "4i", 0.2518, 0, 0.2919], ["Au", "2a", 0, 0, 0], ["Sn", "4i", 0.1043, 0, 0.4749], ["Sn", "4i", 0.3593, 0, 0.0339]], "relaxed_in": "r²SCAN", "starting_structure": "a calculated one from the Alexandria database"}, "ground_state": {"method": "r²SCAN", "program": "dft", "energy_above_hull_meV_per_atom": 49, "magnetic_order": "none"}, "notes_on_the_results": {"notes": ["By Löwdin's projections, Sn1's valence shell holds 1.52 s and 2.59 p electrons, of which the p orbital along the axis of Vzz holds 0.91 electrons, and the two across it 0.84 each on average; Sn2's valence shell holds 1.60 s and 2.50 p electrons, of which the p orbital along the axis of Vzz holds 0.75 electrons, and the two across it 0.87 each on average. These counts move charge from anions to cations, so they compare only between sites with like neighbours, and to about 0.03 electron. In our tests an imbalance of under 0.2 electron followed the gradient poorly. In a few test crystals an s electron was worth about +3.6 mm/s of shift, and a p electron −0.4.", "The remaining notes are on the crystal's structure and ground state.", "The crystal lies 49 meV per atom above another structure of this formula, one built by analogy with a form of Ni₂AuSn₄, in space group R-3m."]}, "run_times": {"this_property": ["r²SCAN single point with electric field gradients, 2 runs (7 atoms): 16 s (1,296 k-points) and 56 s (2,560 k-points) on 16 vCPUs (Intel Xeon).", "r²SCAN single point (7 atoms, 640 k-points): 22 s on 16 vCPUs (Intel Xeon).", "Together these used 25 vCPU-minutes."]}}